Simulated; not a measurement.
{"formula": "BaAg2SiTe3S", "space_group": "Cm", "property": "piezoelectric response", "method": {"name": "r²SCAN+rVV10, from the Berry phases and stresses of strained cells, the Born charges and the vibrations at Γ, at 0 K, with the response to a field in r²SCAN", "program": "dft", "known_error": "In our tests of r²SCAN on three crystals like wurtzite, d₃₃ was 2 to 20% from the measured one, and a soft crystal's coefficients, or those whose electrons' and atoms' parts largely cancel, can be much further off."}, "notes": ["The coefficients are the independent ones of one domain, in Voigt's notation, with x along a and y in the plane of a and b. e is for a held strain, and d for a free crystal. Both change sign in the inverted crystal.", "The values leave out spin–orbit coupling.", "The remaining notes are on the crystal's structure and ground state.", "r²SCAN+rVV10 puts Cu's and Ag's filled d levels too high, so such a compound's gap is typically 0.6 to 1.1 eV too narrow, and can close."], "caution": "Some of these results are doubtful; see the notes after them.", "values": {"largest_longitudinal_e_C_per_m2": null, "largest_longitudinal_d_pC_per_N": null, "largest_shear_d_pC_per_N": null, "size_of_hydrostatic_d_pC_per_N": null, "largest_longitudinal_g_mV_m_per_N": null, "largest_thickness_coupling_k2_percent": null, "largest_shear_thickness_coupling_k2_percent": null, "largest_clamped_film_e31f_C_per_m2": null, "largest_harvesting_figure_GPa": null, "e_C_per_m2": null, "d_pC_per_N": null}, "structure": {"cell": {"a": 8.87, "b": 10.448, "c": 6.552, "beta": 129.08}, "sites": [["Ag", "4b", 0, 0.24, 0], ["Ba", "2a", 0.4491, 0, 0.4528], ["Si", "2a", -0.0065, 0, 0.5405], ["Te", "2a", 0.6488, 0, 0.1205], ["Te", "4b", 0.1441, 0.1975, 0.5181], ["S", "2a", 0.0182, 0, 0.8829]], "relaxed_in": "r²SCAN+rVV10", "starting_structure": "a calculated one from the Open Quantum Materials Database"}, "ground_state": {"method": "r²SCAN+rVV10", "program": "dft", "energy_above_hull_meV_per_atom": 59, "magnetic_order": "none"}, "notes_on_the_results": {"notes": ["The numbers that follow are only as calculated, and are too unsure to count as results. A small error in the forces would change the coefficients e by more than a quarter, mostly through the vibration at 9 cm⁻¹. That vibration's kinetic energy is 78% Ag and 15% Te.", "Piezoelectric stress coefficients, with x along a and y in the plane of a and b: e₁₁ = −0.28, e₁₂ = −0.10, e₁₃ = −0.25, e₁₅ = 0.00, e₂₄ = 0.07, e₂₆ = −0.14, e₃₁ = −0.22, e₃₂ = 0.15, e₃₃ = 0.07 and e₃₅ = −0.21 C/m².", "Elastic constants, with the atoms free and no field: C₁₁ = 31.9, C₁₂ = 32.8, C₁₃ = 26.1, C₂₂ = 78.6, C₂₃ = 31.7, C₃₃ = 82.3, C₄₄ = 11.0, C₅₅ = 7.6, C₆₆ = 15.9, C₁₅ = 0.6, C₂₅ = 6.5, C₃₅ = 6.2 and C₄₆ = 0.5 GPa.", "The longitudinal e is largest in size along (x, y, z) = (0.81, 0.00, 0.58), at −0.40 C/m². Of that, +0.32 comes from the electrons with the atoms held, and −0.72 from the atoms' shifts, to which the vibration at 79 cm⁻¹ (37% Te, 35% Ba and 13% Ag, by kinetic energy) gives −0.45.", "A plate's most nearly longitudinal thickness vibration has a coupling k² of up to 3.4%, with the plate's normal along (x, y, z) = (0.95, 0.00, 0.30). Along it, the stiffness against stretching is 35 GPa. A shear thickness vibration's k² is up to 8.1%, with the normal along (x, y, z) = (0.40, 0.31, 0.86). Its motion is along (x, y, z) = (0.89, −0.42, −0.16), with an e of 0.25 C/m² in size and a stiffness at zero field of 6.2 GPa.", "In a film that its substrate holds in the plane, the transverse coefficient e₃₁,f, which is the charge on its faces for a stretch in the plane, is up to 0.57 C/m² in size, with the film's normal along (x, y, z) = (0.51, 0.00, 0.86). With that normal, e₃₁,f is +0.57 C/m² for a stretch along (x, y, z) = (0.00, 1.00, 0.00), against +0.06 for one across that. Of the +0.57, −0.63 comes from the electrons with the atoms held, and +1.20 from the atoms' shifts, to which the vibration at 79 cm⁻¹ (37% Te, 35% Ba and 13% Ag, by kinetic energy) gives +0.61. The harvesting figure e₃₁,f²/ε is up to 2.7 GPa, with the normal along (x, y, z) = (0.53, 0.00, 0.85).", "The strain coefficients d are too unsure to count one by one, since together they would change by more than a quarter with C₁₁, C₂₂, … C₆₆ each 1 GPa stiffer and the vibrations stiffer by their likely error. Most of that change comes from the vibrations, the lowest of which is at 9 cm⁻¹. The largest longitudinal d is less sensitive, and is 27.9 pC/N in size, with the field along (x, y, z) = (0.80, 0.00, 0.61). A plate's largest voltage coefficient g is less sensitive, and is 242 mV m/N in size, with the field along (x, y, z) = (0.84, 0.00, 0.54). The largest shear coefficient is less sensitive, and is 52.9 pC/N in size, with the field along (x, y, z) = (0.31, 0.00, 0.95). The hydrostatic coefficient, which is the polarisation that an equal pressure on all sides gives, is less sensitive, and is 10.3 pC/N in size.", "The lowest vibration at Γ, at 9 cm⁻¹, is too near zero to tell whether the crystal would distort."]}, "run_times": {"this_property": ["r²SCAN+rVV10 finite-difference Γ-point phonons with their ground state, 2 runs (8 atoms): 2.1 min (105 k-points) and 5.5 min (392 k-points) on 16 vCPUs.", "r²SCAN DFPT permittivity and Born charges with their ground state (8 atoms, 105 k-points, 324-point k-mesh for the density and further k-points of its own for the field's response): 3.3 min on 16 vCPUs (Intel Xeon).", "r²SCAN+rVV10 single point with Berry-phase polarisation, 9 runs (8 atoms, 7×7×7 k-mesh): 11 to 40 s each on 16 vCPUs, summing to 3.5 min.", "Together these used 3.8 vCPU-hours."]}}